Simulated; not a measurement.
{"material": "amorphous Ba₃₀Si₃₀Zr₂₂La₁₈ oxide", "family": "optical oxide films and glasses", "design": {"base": "Ba", "second": "La", "second_percent": 18, "third": "Zr", "third_percent": 22, "fourth": "Si", "fourth_percent": 30}, "nominal_atomic_percent": {"Ba": 11.49, "La": 6.9, "O": 61.69, "Si": 11.49, "Zr": 8.43}, "method": "One cell of this glass, which learned potentials quenched from the melt and DFT then relaxed. One cell's values scatter about the glass's. Springs kept the hot anions from pairing. So fast a quench leaves more disorder than a real glass has, and the composition may really crystallise or unmix. VASP then calculated the cells in r²SCAN+rVV10 at one k-point, without spin. A cell counts as relaxed if no force is over 0.15 eV/Å. A learned potential proposes how the ions follow a strain or a field, and directions in which it slides are pinned. That can leave one cell's modulus a fifth too high. The moduli are Voigt's averages, an upper bound. Neighbours are counted within 1.32 times the cation's usual distance to its three nearest anions, and their means are over the cations. The mean bond length averages each kind of bond's median. The formation energy is from the elements' crystals and molecules, whose runs had their own cutoff and k-meshes, with no correction. The electrons' responses are plain r²SCAN's. The spectrum is of independent electrons on a finer mesh, with the empty bands raised by HSE06's shift. Tauc's line is fitted where α is 30,000 to 200,000 per cm, and no gap is given where it ends well below the cells' lowest transitions. The index is at 633 nm, from ε∞ in a finite field, with that spectrum's dispersion.", "check_against_measurements": {"summary": "Against measurements on dense films and bulk glasses of oxides and oxynitrides, this method's mean error, and its root-mean-square error in a change, were: density 1% low and 5% (45 cases); Young's modulus 18% low and 21% (29 cases); index 1% high and 3% (34 cases); dielectric constant κ 3% low and 37% (76 cases); Tauc gap 13% low and 23% (31 cases, and 1 with no value). Over amorphous materials of all sorts, they were 1% high and 2% for 50 bond lengths, and 1% high and 13% for 53 coordination numbers. No formation energy or thermal conductivity was compared.", "properties": {"density": {"bar": "met", "least_change_taken_as_resolved": "12%"}, "Young's modulus": {"bar": "missed, with an error in a change of 21% (23% among films), against a bar of 11% and 64% for predicting no change", "least_change_taken_as_resolved": "26%"}, "refractive index": {"bar": "missed, with an error in a change of 4.1% among films, against a bar of 3.5% and 19% for predicting no change", "least_change_taken_as_resolved": "7%"}, "dielectric constant κ": {"bar": "missed, with an error in a change of 37% (45% among films), against a bar of 15% and 90% for predicting no change", "least_change_taken_as_resolved": "57%"}, "Tauc gap": {"bar": "missed, with an error in a change of 23%, against a bar of 9% and 39% for predicting no change", "least_change_taken_as_resolved": "26%"}, "mean bond length": {"bar": "missed, with an error in a change of 2.7% among films, against a bar of 2% and 22% for predicting no change", "least_change_taken_as_resolved": "4%"}, "mean coordination number": {"bar": "missed, with an error in a change of 13% (15% among films), against a bar of 10% and 69% for predicting no change", "least_change_taken_as_resolved": "17%"}}}, "atoms_in_the_cell": {"Ba": 11, "La": 6, "O": 60, "Si": 11, "Zr": 9}, "density_g_per_cm3": 4.941, "youngs_modulus_gpa": 77.246, "mean_coordination": 6.135, "mean_bond_length_angstrom": 2.353, "formation_energy_ev_per_atom": -3.436, "static_dielectric_constant": 14.277, "refractive_index": 1.861, "tauc_gap_ev": 5.682, "bulk_modulus_gpa": 75.714, "shear_modulus_gpa": 29.041, "electronic_dielectric_constant": 3.382, "hse06_gap_between_levels_at_gamma_ev": 5.096, "failures": [], "structure_from_the_learned_potential": {"cubic_cell_side_angstrom": 11.476, "positions_angstrom": {"Ba": [[3.937, 8.011, 1.753], [2.0, 9.116, 6.845], [8.919, 9.262, 8.716], [9.223, 5.577, 2.611], [3.525, 6.355, 9.146], [1.341, 10.535, 3.401], [7.508, 1.818, 3.186], [6.212, 11.287, 11.28], [5.175, 7.241, 5.498], [0.078, 7.766, 10.817], [2.733, 1.997, 6.196]], "La": [[3.115, 1.628, 1.145], [5.698, 4.308, 0.279], [8.053, 5.316, 8.825], [6.918, 0.053, 6.705], [10.752, 0.078, 0.548], [0.875, 3.449, 9.264]], "O": [[7.92, 3.686, 0.958], [3.401, 10.796, 5.409], [6.689, 8.537, 0.44], [3.675, 10.756, 0.311], [7.807, 8.335, 3.329], [5.448, 9.686, 3.986], [1.547, 2.938, 11.445], [9.595, 7.394, 0.943], [10.981, 10.227, 5.406], [5.646, 0.686, 4.857], [11.163, 0.979, 9.709], [4.861, 2.101, 10.675], [3.798, 0.143, 2.955], [4.286, 8.579, 7.926], [4.969, 6.651, 11.266], [6.688, 9.1, 6.947], [9.947, 2.163, 1.389], [2.906, 6.526, 6.611], [2.63, 8.572, 10.53], [0.859, 1.1, 1.996], [4.86, 5.984, 3.205], [5.428, 4.159, 9.214], [7.207, 10.674, 2.258], [6.446, 5.581, 7.139], [0.377, 1.49, 4.79], [0.371, 6.758, 6.778], [1.553, 6.632, 2.034], [11.451, 9.823, 8.937], [10.552, 2.49, 7.408], [0.931, 0.34, 7.472], [11.37, 4.412, 1.885], [2.182, 3.266, 3.037], [7.955, 3.059, 7.855], [6.08, 10.522, 8.903], [2.235, 8.173, 4.045], [10.026, 9.935, 2.567], [8.958, 1.34, 5.496], [3.555, 4.574, 1.149], [2.033, 11.192, 9.812], [9.064, 0.18, 7.87], [3.068, 2.906, 8.811], [11.104, 7.545, 3.779], [6.438, 7.901, 9.333], [7.337, 3.547, 5.225], [1.4, 4.304, 6.952], [5.285, 2.008, 7.79], [8.414, 1.521, 10.839], [9.577, 5.261, 6.646], [7.399, 6.071, 10.903], [1.295, 5.479, 10.472], [10.015, 3.514, 4.083], [9.116, 10.076, 11.209], [8.007, 10.318, 4.823], [1.394, 5.685, 4.574], [4.462, 3.885, 5.37], [5.233, 2.952, 2.334], [9.903, 6.852, 8.604], [1.111, 10.063, 0.553], [9.75, 3.556, 10.334], [9.518, 7.888, 6.183]], "Si": [[4.523, 11.121, 4.298], [10.237, 6.7, 7.008], [1.192, 7.019, 3.59], [2.42, 10.09, 11.017], [7.058, 9.802, 3.608], [6.381, 7.331, 10.896], [5.757, 9.057, 8.28], [0.625, 11.289, 8.982], [9.046, 2.83, 0.191], [1.575, 5.716, 6.223], [4.635, 2.704, 9.168]], "Zr": [[1.584, 4.777, 0.864], [9.262, 1.849, 8.905], [8.612, 8.982, 1.296], [9.245, 3.372, 5.896], [0.167, 2.723, 2.984], [4.066, 4.219, 3.319], [10.725, 0.625, 6.152], [5.986, 3.749, 6.674], [9.754, 8.997, 4.428]]}}, "structure_relaxed_by_dft": {"cubic_cell_side_angstrom": 11.422, "positions_angstrom": {"Ba": [[3.927, 8.009, 1.721], [2.002, 9.074, 6.858], [8.9, 9.224, 8.676], [9.121, 5.554, 2.649], [3.518, 6.277, 9.064], [1.336, 10.463, 3.419], [7.506, 1.789, 3.175], [6.19, 11.235, 11.233], [5.131, 7.21, 5.427], [0.076, 7.707, 10.813], [2.721, 1.993, 6.142]], "La": [[3.114, 1.582, 1.134], [5.673, 4.281, 0.292], [7.964, 5.33, 8.783], [6.854, 0.059, 6.686], [10.735, 0.068, 0.552], [0.856, 3.423, 9.207]], "O": [[7.886, 3.676, 1.007], [3.376, 10.763, 5.424], [6.647, 8.516, 0.429], [3.707, 10.64, 0.297], [7.767, 8.297, 3.343], [5.413, 9.646, 4.004], [1.505, 2.894, 11.402], [9.536, 7.363, 0.993], [10.932, 10.18, 5.416], [5.597, 0.722, 4.837], [11.086, 0.985, 9.667], [4.832, 2.063, 10.626], [3.756, 0.113, 2.944], [4.286, 8.5, 7.868], [4.932, 6.622, 11.196], [6.684, 9.047, 6.889], [9.916, 2.142, 1.4], [2.899, 6.481, 6.547], [2.601, 8.52, 10.393], [0.873, 1.066, 2.011], [4.904, 5.93, 3.117], [5.445, 4.129, 9.201], [7.156, 10.622, 2.253], [6.367, 5.568, 7.086], [0.382, 1.49, 4.779], [0.372, 6.739, 6.722], [1.543, 6.622, 1.982], [0.001, 9.781, 8.908], [10.486, 2.503, 7.397], [0.942, 0.373, 7.448], [11.29, 4.414, 1.878], [2.171, 3.259, 3.004], [7.889, 3.064, 7.807], [6.057, 10.449, 8.861], [2.288, 8.108, 4.016], [9.973, 9.934, 2.55], [8.908, 1.343, 5.469], [3.542, 4.538, 1.13], [2.026, 11.188, 9.812], [9.0, 0.191, 7.841], [3.07, 2.937, 8.753], [11.083, 7.556, 3.755], [6.449, 7.819, 9.267], [7.298, 3.572, 5.162], [1.367, 4.272, 6.894], [5.267, 1.977, 7.749], [8.352, 1.526, 10.811], [9.506, 5.263, 6.584], [7.379, 6.033, 10.9], [1.287, 5.435, 10.407], [9.966, 3.494, 4.066], [9.094, 10.028, 11.156], [7.977, 10.318, 4.803], [1.372, 5.642, 4.514], [4.415, 3.88, 5.328], [5.196, 2.875, 2.308], [9.866, 6.814, 8.577], [1.145, 9.975, 0.581], [9.696, 3.556, 10.298], [9.46, 7.875, 6.162]], "Si": [[4.488, 11.077, 4.297], [10.188, 6.681, 6.976], [1.205, 6.992, 3.547], [2.425, 10.02, 10.952], [7.018, 9.763, 3.616], [6.354, 7.29, 10.848], [5.754, 8.983, 8.223], [0.63, 11.258, 8.952], [9.006, 2.828, 0.215], [1.56, 5.682, 6.164], [4.626, 2.685, 9.123]], "Zr": [[1.569, 4.741, 0.854], [9.189, 1.858, 8.881], [8.56, 8.963, 1.301], [9.195, 3.371, 5.875], [0.163, 2.713, 2.961], [4.061, 4.183, 3.282], [10.673, 0.63, 6.138], [5.953, 3.731, 6.615], [9.711, 8.966, 4.42]]}}, "run_times": ["melt and quench on the learned potential PET-MAD-S 1.6 (with VASP's single points, to correct its pressure), 6 runs (97 to 104 atoms): 3,847 to 7,412 s each on 4 vCPUs (AMD EPYC, Intel Xeon).", "r²SCAN+rVV10 relaxation in VASP, 6 runs (97 to 104 atoms): 471 to 2,283 s each on 16 vCPUs (AMD EPYC, Intel Xeon).", "r²SCAN response to a field in VASP, 4 runs (97 to 104 atoms): 1,619 to 5,652 s each on 16 vCPUs (AMD EPYC, Intel Xeon).", "r²SCAN+rVV10 force constants in VASP, 4 runs (97 to 104 atoms): 1,097 to 1,646 s each on 16 vCPUs (AMD EPYC).", "r²SCAN+rVV10 elastic constants in VASP, 6 runs (97 to 104 atoms): 1,005 to 2,730 s each on 16 vCPUs (AMD EPYC).", "HSE06 levels in VASP, 4 runs (97 to 104 atoms): 403 to 542 s each on 16 vCPUs (AMD EPYC).", "r²SCAN optical spectrum in VASP, 4 runs (97 to 104 atoms): 1,519 to 3,029 s each on 16 vCPUs (AMD EPYC, Intel Xeon)."]}